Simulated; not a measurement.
{"formula": "Cu3N", "space_group": "Pm-3m", "property": "lattice thermal conductivity", "of": {"temperature_K": 600}, "method": {"name": "the phonons' Boltzmann equation with three-phonon, four-phonon and isotope scattering, and wave-like tunnelling between branches, on forces from r²SCAN", "program": "The DFT code, phono3py 4.13 and FourPhonon 1.3, with our own scripts for the force constants", "known_error": "In our tests near 300 K, some in PBEsol, crystals that were too anharmonic for this method or had imaginary modes came out at 0.3 to 4 times the measured value."}, "notes": ["Wavevectors q are in the reciprocal axes of the conventional cell."], "caution": "Some of these results are doubtful; see the notes after them.", "structure": {"cell": {"a": 3.788}, "sites": [["Cu", "3c", 0, 0.5, 0.5], ["N", "1b", 0.5, 0.5, 0.5]], "relaxed_in": "r²SCAN", "starting_structure": "a measured one from the Crystallography Open Database"}, "values": {"conductivity_W_per_m_K": null}, "ground_state": {"method": "r²SCAN", "program": "dft", "energy_above_hull_meV_per_atom": 242, "magnetic_order": "none"}, "notes_on_the_results": {"notes": ["The conductivity isn't settled, since in displacements as large as thermal motion's at 600 K the cubic forces are 30.1% of the harmonic ones, and we trust force constants of the lattice at rest only up to 30%. Its phonons' widths are on average 4.2% of their frequencies. The fitted force constants give no imaginary phonon.", "The solution itself came to 4.04 W/(m K), as a mean over directions. That and the figures below may be far off, and count as no values. In our tests, crystals that were too anharmonic mostly came out at 0.4 to 0.9 times their measured conductivities, but CuI at 4 times. The force constants were fitted to the forces in 72 randomly displaced supercells, without the long-range forces of Born charges, for which the crystal's gap in r²SCAN is too narrow.", "The heat capacity is 2.89 MJ/(m³ K). In displacements as large as classical thermal motion's, the cubic forces are 30% of the harmonic ones. The strongest bonds set that figure, which says little of a loosely held atom. Over all the modes, most of which carry little heat, the phonons' widths are on average 4.2% of their frequencies, and would be 1.6% without four-phonon scattering. Four-phonon collisions make 34% of the scattering of those that carry the heat.", "Half of the heat is carried by phonons below 100 cm⁻¹, and nine tenths below 268, in a spectrum that reaches 667 and whose widest gap runs from 348 to 601. Half is carried by free paths of over 3.1 nm, in modes that hold 7.7% of the heat capacity. Half is carried by phonons that are faster than 3.5 km/s, and half by those that live longer than 1.2 ps. These medians follow whichever modes still carry the heat, so more scattering can raise them.", "By frequency, in steps of 50 cm⁻¹ from zero, the shares of the heat are 26, 24, 10, 13, 13 and 10%, with 4% above 300. By branch, counted from the lowest at each wavevector, the first 6 carry 15, 20, 13, 5, 2 and 3%, and the other 6 together 41%.", "These are the 8 modes with the largest shares of the heat on this mesh of 3,375 wavevectors, each with its number of equivalent wavevectors, its frequency, speed and lifetime, and their joint share: branch 3 at q = (1/15, 0, 0), ×6, 37 cm⁻¹, 5.9 km/s, 20 ps, 4.5%; branch 2 at q = (2/15, 1/15, 0), ×24, 40 cm⁻¹, 4.7 km/s, 7.6 ps, 2.9%; branch 3 at q = (1/15, 1/15, 0), ×12, 43 cm⁻¹, 4.8 km/s, 10 ps, 2.6%; branch 2 at q = (1/15, 1/15, 0), ×12, 33 cm⁻¹, 3.8 km/s, 13 ps, 2.1%; branch 2 at q = (2/15, 1/15, 1/15), ×24, 44 cm⁻¹, 3.7 km/s, 6.5 ps, 1.5%; branch 1 at q = (2/15, 1/15, 1/15), ×24, 38 cm⁻¹, 3.3 km/s, 7.0 ps, 1.3%; branch 2 at q = (1/5, 1/15, 0), ×24, 46 cm⁻¹, 4.3 km/s, 4.2 ps, 1.2%; branch 1 at q = (1/5, 2/15, 1/15), ×48, 50 cm⁻¹, 3.5 km/s, 3.1 ps, 1.2%. The modes nearest Γ also stand for the longer waves that the mesh misses, so their shares, and those of the lowest frequencies, depend on the mesh. The four-phonon rates are sampled at random, so the lifetime and share of a mode that is scattered mostly that way can be far off.", "It would be 167% higher without four-phonon scattering, the same with one isotope of each element, and 8% lower by relaxation times, which treat every collision as resisting the flow. The rise without four-phonon scattering is more than those collisions' share suggests, partly since it rests on modes with little other scattering, which are sampled coarsely. Tunnelling between modes gives 5% of it, or 0.18 W/(m K), which is left out of the shares of the heat above. Tunnelling isn't calculated again for any figure in grains, with one isotope or without four-phonon scattering. Our own correction for the longest sound waves, which phono3py's mesh samples poorly, gives 5% of the conductivity. In grains of 100 nm, whose walls scatter every phonon, it is 3.61 W/(m K), or 89% as much.", "At 600 K its phonons are strongly damped. Heat then also shifts their frequencies, which is left out, and can change the value by a third or more.", "A separate calculation of its harmonic spectrum, by frozen waves, found no imaginary mode at its own wavevectors.", "The remaining notes are on the crystal's structure and ground state.", "Learned potentials relaxed some other structures of this formula and put them higher, and DFT didn't calculate them, so one may still be lower.", "In r²SCAN, a gap as narrow as this crystal's is often half the real one, or less."]}, "run_times": {"this_property": ["Drawing of randomly displaced supercells: 1 s on 4 vCPUs (Intel Xeon).", "r²SCAN single point, 68 runs: from 8 s (20 atoms, 60 k-points) to 57 s (32 atoms, 96 k-points) on 16 vCPUs (AMD EPYC), summing to 20 min.", "r²SCAN single point, 8 runs (16 atoms): from 14 s (4×4×4 k-mesh) to 23 s (75 k-points) on 4 vCPUs (AMD EPYC), summing to 2.4 min.", "phono3py and FourPhonon, phonon Boltzmann transport with three-phonon scattering and randomly sampled four-phonon processes, after a fit of force constants to given forces (4 atoms, 3,375 three-phonon q-points): 90 s on 16 vCPUs (Intel Xeon).", "Together these used 5.9 vCPU-hours."]}}